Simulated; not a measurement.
{"series": "Displacing an atom A, bonded to 6 X, in crystals AX2 of the 2H structure, with the kick's direction fixed (about 3° off [0 0 0 1], 48° from pointing at a bonded neighbour)", "what_changes": "the crystal", "about": "These values are gathered from the members' own records, and the series may have further members that aren't given here. A pair of members is compared in the methods that have both. The methods disagree on it if two put it in opposite orders, each by more than any stated margin, and it's otherwise too close to tell if one is within that margin. Signs are counted likewise. A percentage is null where the mean size is within the margin. Agreement between methods doesn't show that they're right.", "quantities": [{"quantity": "the threshold displacement energy for any lasting damage, in eV", "methods_and_checks": ["Molecular dynamics in r²SCAN, in VASP, from rest, in cells of about 140 to 200 atoms. The damage may be among any of the crystal's elements, and not only the struck one. In crystals of this sort these thresholds haven't been checked against measurements. In oxides, the same method's least thresholds for O came out 60% and 72% under two measured ones."], "members": [{"member": "Mo in MoS2", "note": "This is the bulk crystal, in which the next layer stops an atom that would leave a monolayer.", "r²SCAN": 15.0}, {"member": "W in WS2", "note": "This is the bulk crystal, in which the next layer stops an atom that would leave a monolayer. ", "r²SCAN": 15.0}, {"member": "W in WSe2", "note": "In this direction the damage was watched three times as long as in others, since that of one kick had healed, or seemed to change, after the usual time. This is the bulk crystal, in which the next layer stops an atom that would leave a monolayer.", "r²SCAN": 23.7}]}, {"quantity": "the threshold displacement energy for a vacancy and an interstitial, in eV", "methods_and_checks": ["Molecular dynamics in r²SCAN, in VASP, from rest, in cells of about 140 to 200 atoms. The damage may be among any of the crystal's elements, and not only the struck one. In crystals of this sort these thresholds haven't been checked against measurements. In oxides, the same method's least thresholds for O came out 60% and 72% under two measured ones."], "members": [{"member": "Mo in MoS2", "note": "This is the bulk crystal, in which the next layer stops an atom that would leave a monolayer.", "r²SCAN": 15.0}, {"member": "W in WS2", "note": "This is the bulk crystal, in which the next layer stops an atom that would leave a monolayer. ", "r²SCAN": 15.0}, {"member": "W in WSe2", "note": "In this direction the damage was watched three times as long as in others, since that of one kick had healed, or seemed to change, after the usual time. This is the bulk crystal, in which the next layer stops an atom that would leave a monolayer.", "r²SCAN": 23.7}]}, {"quantity": "the energy stored in the relaxed damage that the weakest damaging kick leaves, in eV", "methods_and_checks": ["Single points in VASP, without spin, on the damage that r²SCAN's molecular dynamics left, relaxed in r²SCAN. The members' damage may be of different kinds. These energies haven't been checked against measurements."], "members": [{"member": "Mo in MoS2", "note": "This is the bulk crystal, in which the next layer stops an atom that would leave a monolayer.", "r²SCAN": 7.3, "PBEsol": 7.17, "RPBE": 7.22, "HSE06": 8.1}, {"member": "W in WS2", "note": "This is the bulk crystal, in which the next layer stops an atom that would leave a monolayer. ", "r²SCAN": 8.28, "PBEsol": 8.1, "RPBE": 8.22, "HSE06": 9.12}, {"member": "W in WSe2", "note": "In this direction the damage was watched three times as long as in others, since that of one kick had healed, or seemed to change, after the usual time. This is the bulk crystal, in which the next layer stops an atom that would leave a monolayer.", "r²SCAN": 8.15, "PBEsol": 7.94, "RPBE": 8.11, "HSE06": 8.95}], "agreement": {"margin": 0.2, "all methods": {"on_each_member's_sign": {"agree": 3, "disagree": 0}, "on_each_pair's_order": {"agree": 2, "disagree": 0, "too_close_to_tell": 1}}, "PBEsol against r²SCAN": {"on_each_member's_sign": {"agree": 3, "disagree": 0}, "on_each_pair's_order": {"agree": 2, "disagree": 0, "too_close_to_tell": 1}, "mean_difference": -0.173, "mean_absolute_difference_as_percent_of_the_mean_size": 2.2, "mean_absolute_difference_in_changes_between_members_as_percent_of_their_mean_size": 8.2}, "RPBE against r²SCAN": {"on_each_member's_sign": {"agree": 3, "disagree": 0}, "on_each_pair's_order": {"agree": 2, "disagree": 0, "too_close_to_tell": 1}, "mean_difference": -0.06, "mean_absolute_difference_as_percent_of_the_mean_size": 0.8, "mean_absolute_difference_in_changes_between_members_as_percent_of_their_mean_size": 4.1}, "HSE06 against r²SCAN": {"on_each_member's_sign": {"agree": 3, "disagree": 0}, "on_each_pair's_order": {"agree": 2, "disagree": 0, "too_close_to_tell": 1}, "mean_difference": 0.813, "mean_absolute_difference_as_percent_of_the_mean_size": 10.3, "mean_absolute_difference_in_changes_between_members_as_percent_of_their_mean_size": 4.1}}}]}